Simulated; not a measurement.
{"material": "amorphous Si₇₁H₂₉ at 2.056 g/cm³", "family": "covalent amorphous films", "design": {"base": "Si", "second": "H", "second_percent": 29, "third": null, "third_percent": 0, "fourth": null, "fourth_percent": 0, "packing": 94}, "nominal_atomic_percent": {"H": 29.0, "Si": 71.0}, "method": "One cell of this glass, which learned potentials quenched from the melt and DFT then relaxed. One cell's values scatter about the glass's. Springs hindered gas molecules from forming while it was hot, and where there is Si they also hinder any O from bonding to C or H. The density is an input. So fast a quench leaves far more dangling bonds than a real film has, and the composition may really crystallise or unmix. VASP then calculated the cells in r²SCAN+rVV10 at one k-point, without spin. A cell counts as relaxed if no force is over 0.15 eV/Å. A learned potential proposes how the ions follow a strain or a field, and directions in which it slides are pinned. That can leave one cell's modulus a fifth too high. The moduli are Voigt's averages, an upper bound. Neighbours are counted within 0.4 Å of the sum of their covalent radii but not across four-membered rings, and their means are over the atoms other than hydrogen. The mean bond length averages each kind of bond's median, and leaves out bonds to hydrogen. The formation energy is from the elements' crystals and molecules, whose runs had their own cutoff and k-meshes, with no correction. The electrons' responses are plain r²SCAN's. The spectrum is of independent electrons on a finer mesh, with the empty bands raised by HSE06's shift. The index is at 633 nm, from ε∞ in a finite field, with that spectrum's dispersion. A defect's absorption can pull a cell's index below √ε∞.", "check_against_measurements": {"summary": "Against measurements on deposited films, at their measured densities, this method's mean error, and its root-mean-square error in a change, were: Young's modulus 15% high and 31% (9 cases, and 4 with no value); index 31% high and 76% (10 cases, and 7 with no value); dielectric constant κ 4% low and 23% (13 cases, and 1 with no value). Over amorphous materials of all sorts, they were 1% high and 2% for 50 bond lengths, and 1% high and 13% for 53 coordination numbers. The index did no better than predicting no change. No formation energy or thermal conductivity was compared.", "properties": {"Young's modulus": {"bar": "missed, with an error in a change of 31%, against a bar of 22% and 143% for predicting no change", "least_change_taken_as_resolved": "37%"}, "dielectric constant κ": {"bar": "missed, with an error in a change of 23%, against a bar of 15% and 40% for predicting no change", "least_change_taken_as_resolved": "27%"}, "mean bond length": {"bar": "missed, with an error in a change of 2.7% among films, against a bar of 2% and 22% for predicting no change", "least_change_taken_as_resolved": "4%"}, "mean coordination number": {"bar": "missed, with an error in a change of 13% (15% among films), against a bar of 10% and 69% for predicting no change", "least_change_taken_as_resolved": "17%"}}, "failed": {"refractive index": "an error in a change of 76%, against a bar of 3.5% and 18% for predicting no change"}}, "atoms_in_the_cell": {"H": 36, "Si": 89}, "density_g_per_cm3": 2.056, "youngs_modulus_gpa": 80.962, "mean_coordination": 4.0, "mean_bond_length_angstrom": 2.347, "formation_energy_ev_per_atom": 0.205, "pressure_gpa": 1.282, "static_dielectric_constant": 11.906, "refractive_index": 3.543, "bulk_modulus_gpa": 55.143, "shear_modulus_gpa": 32.248, "electronic_dielectric_constant": 10.571, "hse06_gap_between_levels_at_gamma_ev": 0.83, "failures": [], "structure_from_the_learned_potential": {"cubic_cell_side_angstrom": 12.699, "positions_angstrom": {"H": [[5.182, 0.193, 6.963], [7.586, 11.296, 8.914], [9.247, 1.478, 10.553], [5.824, 10.606, 12.523], [5.189, 9.309, 2.604], [12.268, 10.684, 3.9], [5.427, 12.205, 2.243], [12.452, 1.839, 4.815], [4.92, 3.021, 2.529], [2.105, 0.219, 4.609], [9.612, 3.332, 9.913], [7.058, 12.586, 0.546], [8.568, 9.632, 9.313], [8.229, 0.321, 7.679], [8.196, 3.713, 11.724], [6.999, 0.782, 5.869], [9.979, 0.506, 12.669], [8.442, 11.845, 2.398], [0.385, 6.554, 8.04], [10.878, 4.922, 9.0], [9.646, 2.481, 2.223], [8.877, 5.592, 3.765], [7.612, 8.868, 2.685], [8.246, 3.897, 1.168], [4.267, 10.281, 0.817], [4.746, 0.205, 4.4], [9.426, 2.372, 6.773], [3.24, 6.654, 9.834], [7.645, 2.13, 1.04], [9.478, 1.176, 4.698], [10.957, 9.871, 7.819], [6.429, 10.599, 5.213], [4.825, 5.084, 2.509], [7.89, 9.549, 0.239], [7.429, 2.16, 3.73], [8.529, 11.205, 11.154]], "Si": [[8.331, 6.085, 9.595], [1.2, 1.834, 9.016], [5.242, 3.356, 5.722], [0.551, 10.35, 10.543], [3.428, 1.194, 9.275], [0.948, 7.733, 7.312], [1.072, 5.354, 10.041], [10.289, 7.338, 9.056], [3.054, 3.156, 4.988], [10.651, 5.114, 5.872], [2.236, 4.436, 11.856], [2.793, 10.179, 0.883], [9.301, 6.734, 0.578], [2.282, 8.14, 12.478], [5.835, 5.654, 12.416], [6.899, 1.289, 0.083], [8.243, 8.251, 5.599], [0.563, 0.541, 0.195], [0.832, 5.362, 2.332], [4.926, 6.967, 6.703], [7.603, 4.496, 8.066], [2.208, 3.999, 8.527], [2.691, 8.038, 4.142], [12.09, 4.212, 0.826], [11.147, 12.311, 12.421], [2.359, 1.112, 5.773], [10.869, 3.28, 2.513], [0.614, 2.759, 12.178], [12.04, 6.826, 10.609], [6.735, 2.468, 8.893], [12.659, 1.957, 3.344], [4.543, 3.37, 9.226], [2.435, 11.355, 2.939], [9.829, 12.478, 5.083], [7.627, 5.241, 1.166], [4.556, 6.243, 1.593], [10.231, 7.321, 6.64], [8.661, 11.768, 7.009], [0.453, 12.556, 2.404], [5.283, 8.902, 9.975], [7.447, 11.77, 10.306], [4.636, 1.803, 12.557], [4.835, 7.975, 3.156], [3.284, 10.376, 7.201], [12.125, 8.785, 1.628], [4.486, 3.9, 11.482], [3.163, 8.085, 10.283], [8.375, 8.446, 12.063], [6.728, 7.27, 10.899], [12.079, 4.005, 9.068], [11.787, 12.33, 6.392], [0.526, 7.544, 3.399], [5.41, 4.86, 7.511], [10.837, 5.484, 12.084], [7.089, 10.095, 6.463], [12.01, 2.049, 10.353], [2.322, 10.164, 4.997], [7.773, 1.292, 10.612], [12.148, 8.226, 5.583], [7.303, 5.365, 3.485], [3.622, 12.682, 7.343], [3.899, 12.689, 11.192], [0.37, 1.528, 6.848], [8.87, 8.972, 3.485], [5.494, 10.948, 11.12], [10.65, 11.303, 8.128], [12.466, 3.852, 6.749], [7.264, 3.365, 4.588], [10.349, 7.495, 2.442], [4.275, 0.078, 2.993], [0.022, 10.461, 5.303], [9.554, 11.192, 3.153], [1.931, 4.627, 6.32], [0.081, 8.544, 12.021], [9.649, 9.231, 10.261], [6.333, 7.078, 4.787], [1.786, 9.333, 8.801], [9.227, 4.374, 10.879], [5.277, 9.145, 7.648], [11.076, 11.117, 10.391], [3.81, 2.163, 2.013], [1.908, 3.278, 2.959], [8.868, 3.671, 6.305], [10.546, 5.395, 3.579], [1.953, 11.66, 11.921], [2.404, 6.081, 0.814], [2.692, 6.806, 6.096], [11.434, 11.067, 1.766], [6.139, 1.526, 6.821]]}}, "structure_relaxed_by_dft": {"cubic_cell_side_angstrom": 12.699, "positions_angstrom": {"H": [[5.172, 0.25, 7.037], [7.39, 11.293, 8.88], [9.278, 1.289, 10.424], [5.867, 10.547, 12.595], [5.21, 9.364, 2.582], [12.279, 10.69, 3.887], [5.444, 12.21, 2.234], [12.459, 1.89, 4.802], [4.969, 3.056, 2.502], [2.104, 0.211, 4.648], [9.533, 3.217, 10.074], [7.15, 12.571, 0.492], [8.524, 9.629, 9.271], [8.165, 0.351, 7.645], [8.075, 3.866, 11.796], [6.942, 0.768, 5.801], [9.952, 0.529, 12.684], [8.432, 11.824, 2.436], [0.364, 6.564, 8.03], [10.734, 4.761, 9.038], [9.626, 2.46, 2.241], [8.866, 5.605, 3.769], [7.639, 8.854, 2.687], [8.278, 3.917, 1.237], [4.224, 10.298, 0.805], [4.755, 0.231, 4.411], [9.521, 2.349, 6.713], [3.249, 6.629, 9.83], [7.697, 2.131, 1.013], [9.506, 1.182, 4.634], [10.944, 9.886, 7.826], [6.445, 10.577, 5.197], [4.84, 5.13, 2.574], [7.875, 9.553, 0.238], [7.414, 2.197, 3.691], [8.505, 11.172, 11.078]], "Si": [[8.362, 6.066, 9.587], [1.198, 1.826, 9.049], [5.228, 3.423, 5.758], [0.528, 10.359, 10.54], [3.412, 1.181, 9.371], [0.967, 7.725, 7.313], [1.04, 5.292, 10.002], [10.305, 7.34, 9.07], [3.043, 3.177, 4.997], [10.664, 5.113, 5.868], [2.25, 4.413, 11.834], [2.752, 10.165, 0.901], [9.296, 6.755, 0.571], [2.273, 8.126, 12.472], [5.826, 5.615, 12.413], [6.974, 1.281, 0.034], [8.276, 8.256, 5.62], [0.541, 0.566, 0.201], [0.856, 5.358, 2.327], [4.956, 7.013, 6.697], [7.638, 4.491, 8.032], [2.307, 4.002, 8.534], [2.727, 8.053, 4.144], [12.076, 4.229, 0.827], [11.126, 12.345, 12.4], [2.361, 1.129, 5.792], [10.858, 3.257, 2.501], [0.61, 2.774, 12.166], [12.057, 6.803, 10.596], [6.743, 2.483, 8.857], [12.672, 1.954, 3.332], [4.516, 3.39, 9.172], [2.438, 11.372, 2.953], [9.837, 12.496, 5.083], [7.624, 5.249, 1.176], [4.561, 6.255, 1.601], [10.264, 7.317, 6.653], [8.648, 11.796, 7.004], [0.44, 12.547, 2.399], [5.294, 8.885, 10.003], [7.38, 11.75, 10.288], [4.686, 1.766, 12.543], [4.86, 8.023, 3.125], [3.303, 10.391, 7.216], [12.141, 8.789, 1.614], [4.498, 3.854, 11.448], [3.165, 8.058, 10.277], [8.38, 8.468, 12.046], [6.747, 7.243, 10.904], [12.02, 3.966, 9.106], [11.808, 12.35, 6.379], [0.574, 7.553, 3.383], [5.449, 4.931, 7.55], [10.824, 5.485, 12.073], [7.112, 10.106, 6.464], [11.997, 1.978, 10.367], [2.346, 10.185, 5.012], [7.789, 1.26, 10.537], [12.178, 8.227, 5.568], [7.262, 5.393, 3.498], [3.563, 0.012, 7.428], [3.881, 12.618, 11.246], [0.378, 1.549, 6.883], [8.893, 8.968, 3.501], [5.487, 10.899, 11.204], [10.643, 11.333, 8.112], [12.462, 3.866, 6.78], [7.252, 3.37, 4.596], [10.365, 7.491, 2.439], [4.297, 0.099, 2.992], [0.037, 10.468, 5.291], [9.572, 11.18, 3.166], [1.928, 4.643, 6.35], [0.064, 8.534, 12.002], [9.62, 9.24, 10.216], [6.341, 7.142, 4.789], [1.785, 9.331, 8.806], [9.178, 4.361, 10.924], [5.306, 9.169, 7.67], [11.047, 11.142, 10.382], [3.862, 2.181, 1.995], [1.938, 3.271, 2.943], [8.901, 3.64, 6.283], [10.519, 5.375, 3.576], [1.905, 11.645, 11.956], [2.419, 6.061, 0.79], [2.722, 6.812, 6.101], [11.424, 11.064, 1.738], [6.148, 1.554, 6.789]]}}, "run_times": ["melt and quenches on learned NEPs in LAMMPS, and an anneal on PET-MAD-S 1.6, 6 runs (124 to 125 atoms): 4,542 to 4,705 s each on 4 vCPUs (AMD EPYC).", "r²SCAN+rVV10 relaxation in VASP, 6 runs (124 to 125 atoms): 223 to 797 s each on 16 vCPUs (AMD EPYC, Intel Xeon).", "r²SCAN response to a field in VASP, 2 runs (124 to 125 atoms): 682 to 684 s each on 16 vCPUs (Intel Xeon).", "r²SCAN+rVV10 force constants in VASP, 2 runs (124 to 125 atoms): 306 to 442 s each on 16 vCPUs (AMD EPYC, Intel Xeon).", "r²SCAN+rVV10 elastic constants in VASP, 6 runs (124 to 125 atoms): 643 to 1,223 s each on 16 vCPUs (AMD EPYC).", "HSE06 levels in VASP, 4 runs (124 to 125 atoms): 54 to 382 s each on 16 vCPUs (AMD EPYC, Intel Xeon).", "r²SCAN optical spectrum in VASP, 4 runs (124 to 125 atoms): 238 to 721 s each on 16 vCPUs (AMD EPYC, Intel Xeon).", "r²SCAN response to a field in VASP, with no result, 2 runs: 54 to 68 s each on 16 vCPUs (AMD EPYC)."]}